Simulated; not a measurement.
{"material": "amorphous Si₄₅Y₃₅B₂₀ oxide", "nominal_atomic_percent": {"B": 7.34, "O": 63.3, "Si": 16.51, "Y": 12.84}, "how_its_cells_were_made": "The learned potential PET-MAD-S 1.6 cooled 6 melts of about 99 atoms (starting temperature 4100 to 4400 K) at 110 to 120 K/ps, with its pressure corrected to DFT's, to 45% of their starting temperature, and then to 300 K in a few ps. VASP, in r²SCAN+rVV10 without spin, then relaxed each glass's atoms and volume at 0 K. Springs kept the hot anions from pairing. So fast a quench leaves more disorder than a real glass has, and the composition may really crystallise or unmix.", "cell": "Number 3 of 6. One cell's values scatter about the glass's.", "atoms_in_the_cell": {"B": 8, "O": 62, "Si": 16, "Y": 12}, "structure": {"method": "A learned potential's quench, last relaxed in r²SCAN+rVV10 by our DFT code.", "cubic_cell_side_angstrom": 10.73, "positions_angstrom": {"B": [[0.65, 7.12, 0.78], [4.8, 0.36, 10.2], [9.53, 0.69, 7.82], [4.72, 9.5, 5.09], [5.98, 5.23, 9.73], [3.01, 8.8, 7.7], [1.81, 3.65, 10.73], [7.99, 2.9, 0.42]], "O": [[9.13, 8.94, 0.79], [7.51, 9.11, 7.19], [1.42, 6.11, 7.89], [8.18, 2.47, 1.71], [8.89, 3.88, 0.13], [3.89, 8.49, 1.86], [0.78, 3.08, 10.06], [4.98, 5.66, 6.29], [3.06, 5.94, 2.2], [7.02, 2.41, 10.31], [3.74, 7.66, 7.2], [2.85, 6.49, 5.04], [9.88, 7.61, 7.98], [2.06, 9.5, 6.97], [4.85, 1.53, 9.46], [4.99, 8.06, 4.83], [0.23, 5.97, 1.27], [2.23, 1.07, 2.91], [7.87, 10.67, 2.21], [8.97, 0.93, 6.6], [9.72, 4.85, 6.13], [5.8, 4.91, 0.44], [7.54, 8.08, 9.61], [8.41, 6.92, 5.0], [5.81, 1.54, 2.22], [1.42, 4.45, 3.69], [3.93, 0.4, 0.53], [5.41, 10.41, 4.15], [9.15, 8.74, 3.39], [5.19, 6.35, 9.32], [0.81, 7.42, 10.11], [10.0, 5.44, 9.26], [7.24, 4.54, 5.72], [10.61, 10.62, 2.28], [5.69, 10.08, 10.11], [0.73, 2.83, 6.06], [5.67, 5.43, 3.77], [0.8, 10.69, 4.78], [3.3, 9.05, 8.99], [6.69, 8.07, 1.45], [3.83, 3.47, 2.54], [2.83, 1.21, 5.87], [6.68, 1.86, 7.55], [1.9, 1.64, 8.18], [3.2, 9.61, 4.66], [10.01, 1.72, 8.58], [7.32, 5.2, 9.22], [10.5, 2.14, 3.47], [5.06, 3.15, 5.13], [1.1, 8.19, 1.53], [0.33, 7.17, 4.51], [7.65, 1.62, 4.26], [9.7, 9.01, 5.89], [4.98, 9.88, 6.44], [1.0, 0.41, 10.31], [5.36, 3.9, 8.99], [2.99, 4.06, 10.21], [2.86, 3.82, 6.87], [9.67, 10.15, 8.29], [8.45, 6.36, 0.59], [1.62, 3.73, 1.35], [8.92, 4.53, 3.77]], "Si": [[8.54, 5.33, 5.14], [5.7, 4.61, 5.15], [6.11, 2.45, 8.86], [9.66, 7.94, 4.69], [7.38, 1.44, 2.7], [0.19, 6.67, 8.77], [8.65, 5.32, 10.09], [9.26, 9.75, 2.17], [7.93, 7.9, 0.39], [2.17, 10.42, 5.63], [0.73, 1.62, 9.33], [2.09, 2.41, 6.78], [4.19, 6.99, 5.73], [2.53, 4.46, 2.54], [0.71, 0.84, 3.34], [9.11, 8.91, 7.4]], "Y": [[5.49, 9.88, 1.82], [5.23, 6.43, 1.97], [6.86, 0.28, 6.04], [2.27, 7.78, 3.31], [10.23, 4.11, 2.17], [4.12, 1.7, 3.89], [1.12, 5.19, 5.76], [3.53, 5.26, 8.35], [4.72, 3.0, 0.59], [2.23, 9.55, 0.16], [5.77, 8.49, 8.53], [9.42, 2.66, 5.35]]}}, "density": {"method": "The volume that VASP's r²SCAN+rVV10 gave after the learned potential's quench.", "known_error": "It was 4% from the measured density (root mean square) in 45 oxide glasses and dense films.", "g_per_cm3": 3.49}, "thermal_conductivity": {"method": "Calculated by the harmonic theory of Allen and Feldman, in r²SCAN+rVV10 without spin, by our plane-wave PAW DFT code. That relaxed the cell's atoms again at its volume, to 0.003 eV/Å, and found its force constants by perturbation theory, at 500 eV and Γ. They were interpolated to 4×4×4 wavevectors, with the long-ranged forces of the Born charges. A mode's diffusivity sums its couplings to the others by the heat flux, and we gave that sum's delta function a Gaussian's standard deviation of 1.4 meV, which is four spacings of the lower half of the modes. The modes have Bose–Einstein statistics, and the structure is frozen at every temperature. Anharmonicity, the long free paths of sound waves, any electrons' heat and a film's interfaces are left out.", "known_error": "It usually reads low, and it failed its check on films. For about 55 bulk oxide glasses at room temperature, it gave a median 0.8 of the measured value, and 0.65 to 1.1 for eight in ten. About a quarter of those were measured as diffusivities, which we multiplied by our own heat capacities. For 19 oxide and nitride films the median was 0.8 too, but that range was 0.5 to 1.6, and it predicted the changes between one laboratory's films no better than assuming none. In–Zn and In–Ga–Zn oxides read 0.45 to 0.75, and no oxide of Hf or Zr could be checked. Other temperatures are nearly unchecked, and the cold values can be much lower still, as Si₃N₄'s was at 100 K.", "at_300_k_w_per_m_k": 0.763, "along_x_y_and_z_at_300_k_w_per_m_k": [0.715, 0.854, 0.719], "by_temperature_w_per_m_k": {"100 K": 0.412, "150 K": 0.554, "200 K": 0.649, "250 K": 0.714, "300 K": 0.763, "400 K": 0.828, "500 K": 0.869, "600 K": 0.895}}, "dielectric_response": {"method": "Perturbation theory in r²SCAN+rVV10 by our DFT code, on a shifted 2×2×2 mesh, with the ions' part from the harmonic modes at Γ. One soft mode can dominate that part in a cell.", "known_error": "These weren't themselves checked against measurements. In 356 oxide cells both constants were a median 2% above those of a method in VASP, whose static constant erred by about 25% against measured oxides. That one was 1.6 to 1.8 times too high for five of nine films with much La or Zr, and only 0.4 to 0.6 of the four highest measured constants, those of Nb₂O₅, SrTa₂O₆, LaLuO₃ and a bismuth borate.", "electronic_dielectric_constant": 2.87, "static_dielectric_constant": 8.31, "mean_born_charges_e": {"B": 2.28, "O": -1.85, "Si": 3.32, "Y": 3.63}}, "run_times": ["r²SCAN+rVV10 relaxation, perturbation theory with a field and Allen–Feldman sums in our DFT code (98 atoms): 349 s on 16 vCPUs (AMD EPYC)."]}